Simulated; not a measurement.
{"formula": "CuCoTiS4", "space_group": "Imma", "property": "relaxed structure and formation energy", "method": {"name": "r²SCAN", "program": "dft", "known_error": "On compounds other than oxides and halides in our tests, it missed measured formation enthalpies by 0.06 eV per atom and volumes by 1.6% on average. Its competing phases and elements may have used any of our builds. Put on one zero, their energies agreed within 0.13 meV per atom in nine of ten, but about one magnetic run in fifty ended in another state."}, "notes": ["A learned potential took the relaxation's first steps, and DFT finished it. No distortion of lower symmetry was looked for, except any that an order of spins or orbitals brings, so the crystal may be unstable against one.", "The hull is built from a list of measured and predicted phases of these elements, in the same method. Most of those were relaxed by a learned potential and then loosely by DFT, which in a few left the potential's cell as it was.", "In our tests the cohesive energies of 22 transition metals missed by 0.4 eV per atom on average, and a compound carries its elements' errors in proportion.", "A label such as S1 counts that element's sites, in the structure's order.", "Our list of phases has no other structure of this formula, so none was compared.", "The relaxed crystal is itself among the listed phases, one from the Materials Project.", "r²SCAN puts Cu's and Ag's filled d levels too high, so such a compound's gap is typically 0.6 to 1.1 eV too narrow, and can close."], "caution": "Some of these results are doubtful; see the notes after them.", "structure": {"cell": {"a": 6.827, "b": 6.971, "c": 9.723}, "sites": [["Cu", "4e", 0, 0.25, 0.6244], ["Co", "4a", 0, 0, 0], ["Ti", "4c", 0.25, 0.25, 0.25], ["S", "8h", 0, 0.0064, 0.2374], ["S", "8i", 0.2233, 0.25, 0.0017]], "relaxed_in": "r²SCAN", "before_relaxation": {"source": "a calculated one from the Materials Project", "space_group": "Imma", "cell": {"a": 6.81, "b": 7.018, "c": 9.77}, "sites": [["Cu", "4e", 0, 0.25, 0.6247], ["Co", "4a", 0, 0, 0], ["Ti", "4c", 0.25, 0.25, 0.25], ["S", "8h", 0, 0.0061, 0.2367], ["S", "8i", 0.222, 0.25, 0.0024]]}}, "values": {"formation_energy_eV_per_atom": -0.906, "energy_above_hull_meV_per_atom": 32, "cohesive_energy_eV_per_atom": 4.49, "band_gap_eV": 0.0, "states_at_fermi_level_per_eV_per_atom": 0.03, "unenhanced_sommerfeld_coefficient_mJ_per_K2_per_mol_of_atoms": 0.08, "density_g_per_cm3": 4.29, "volume_Å3_per_atom": 16.53, "magnetic_order": "none", "dimensions_of_bonding": 3, "is_polar": false, "nearest_neighbours_Å": {"Cu–S": 2.24, "Co–S": 2.31, "Ti–S": 2.41}, "neighbours": {"Cu": "4 S (2 at 2.24 and 2 at 2.25 Å) [CuS₄ tetrahedron, angles 106 to 114°]", "Co": "6 S (2 at 2.31 and 4 at 2.32 Å) [CoS₆ octahedron, angles 82 to 98°]", "Ti": "6 S (4 at 2.41 and 2 at 2.42 Å) [TiS₆ octahedron, angles 84 to 96°]", "S1": "1 Cu at 2.24 Å, 1 Co at 2.31 Å and 2 Ti at 2.41 Å", "S2": "1 Cu at 2.25 Å, 2 Co at 2.32 Å and 1 Ti at 2.42 Å"}, "shortest_distances_of_other_pairs_Å": {"Ti–Ti": 3.41, "Co–Ti": 3.44, "Co–Co": 3.49}, "lowest_mixture_of_other_formulas": [{"formula": "CuCo2S4", "space_group": "Fd-3m", "share_of_atoms": 0.5, "formation_energy_eV_per_atom": -0.516, "structure_is_from": "the Materials Project"}, {"formula": "CuTi2S4", "space_group": "Fd-3m", "share_of_atoms": 0.5, "formation_energy_eV_per_atom": -1.359, "structure_is_from": "the Materials Project"}], "energy_above_that_mixture_meV_per_atom": 32}, "notes_on_the_results": {"notes": ["The states at the Fermi level are averaged over about 0.1 eV. Its bands overlap so little that this average may be what gives it most of them, so they and the Sommerfeld coefficient are only rough.", "Through its 4 S, Cu shares corners with 6 Co and 6 Ti. Through its 6 S, Co shares edges with 2 Co and 4 Ti, and corners with 6 Cu. Through its 6 S, Ti shares edges with 4 Co and 2 Ti, and corners with 6 Cu.", "The formation energy is relative to fcc Cu, ferromagnetic fcc Co (lower in r²SCAN than its usual form), ω-Ti (lower in r²SCAN than its usual form) and orthorhombic S₈.", "No lower state came from starting with parallel or opposed spins.", "It has no gap, as the valence and conduction bands overlap, by at least 0.08 eV."]}, "run_times": {"relaxation_and_ground_state": ["The learned potential PET-OMat, first guess at the structure, which DFT may not use (14 atoms): 24 s on 4 vCPUs (AMD EPYC).", "r²SCAN single point, 10 runs (14 atoms): from 10 s (5×5×5 k-mesh, light settings) to 38 s (5×5×5 k-mesh, spin-polarised, light settings) on 4 vCPUs (AMD EPYC), summing to 3.5 min.", "r²SCAN single point, 10 runs: from 11 s (14 atoms, 5×5×5 k-mesh, spin-polarised, light settings) to 2.4 min (28 atoms, 64 k-points, spin-polarised, light settings) on 16 vCPUs (AMD EPYC), summing to 6.5 min.", "r²SCAN relaxation, 3 runs (14 atoms): from 14 s (192 k-points, 6 steps) to 41 s (144 k-points, spin-polarised, 9 steps) on 16 vCPUs (AMD EPYC), summing to 93 s.", "r²SCAN single point with band energies, 2 runs (14 atoms, 192 k-points): 17 s (bands at 176 k-points) and 42 s (bands at 542 k-points) on 16 vCPUs (AMD EPYC).", "r²SCAN single point with band energies, 2 runs (14 atoms, 192 k-points): 19 s (bands at 7 k-points) and 21 s (bands at 19 k-points) on 4 vCPUs (AMD EPYC).", "Together these used 2.7 vCPU-hours."]}}